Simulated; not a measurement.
{"formula": "AgGaO2", "space_group": "R-3m", "property": "band gap under pressure", "method": {"name": "r²SCAN, from cells of slightly less and more volume with the shape and atoms relaxed, at 0 K", "program": "dft", "known_error": "In our tests of r²SCAN on nine mostly stiff crystals without moments, the gap's dE/d ln V was on average 1.0 eV from the measured one and its dE/dP 7 meV per GPa, though a soft crystal's error per GPa can be many times that."}, "notes": ["The remaining notes are on the crystal's structure and ground state.", "r²SCAN puts Cu's and Ag's filled d levels too high, so such a compound's gap is typically 0.8 to 1.5 eV too narrow, and can close."], "structure": {"cell": {"a": 2.984, "c": 18.626}, "sites": [["Ag", "3a", 0, 0, 0], ["Ga", "3b", 0, 0, 0.5], ["O", "6c", 0, 0, 0.1128]], "relaxed_in": "r²SCAN", "starting_structure": "a calculated one from the Open Quantum Materials Database"}, "values": {"gap_slope_with_pressure_meV_per_GPa": 17.9, "gap_slope_with_log_volume_eV": -2.8, "least_direct_gap_slope_with_log_volume_eV": -4.41, "hydrostatic_bulk_modulus_GPa": 157}, "measured": ["Measured: bulk modulus 169 GPa (3-layer polytype, powder, synchrotron XRD to 9.7 GPa)."], "ground_state": {"method": "r²SCAN", "program": "dft", "energy_above_hull_meV_per_atom": 0, "band_gap_eV": 1.1, "magnetic_order": "none"}, "notes_on_the_results": {"notes": ["With 2% less and more volume (steps of 0.02 in ln V), and the shape and atoms relaxed, the pressure changes by +3.27 and −2.99 GPa, which is a bulk modulus of 157 GPa. Each 1% of volume changes a by 0.40% and c by 0.21%.", "The r²SCAN gap changes by +56 meV when squeezed and by −56 meV when stretched, so dE/d ln V is −2.80 eV and dE/dP is 17.9 meV per GPa.", "The least direct gap changes by +89 meV when squeezed and by −88 meV when stretched, so its dE/d ln V is −4.41 eV and its dE/dP is 28.1 meV per GPa."]}, "run_times": {"this_property": ["r²SCAN relaxation in a fixed cell, 5 runs (4 atoms, 800 k-points): from 4 s (2 steps) to 22 s (3 steps) on 4 vCPUs, summing to 62 s.", "r²SCAN single point with band energies, 3 runs (4 atoms, 256 k-points, bands at 50 k-points): 4 s each on 4 vCPUs (Intel Xeon), summing to 12 s.", "Together these used 4.9 vCPU-minutes."]}}